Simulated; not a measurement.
{"film": "amorphous InGaZnO₄ (cooled at 270 K/ps)", "defect": "one added H", "method": "Plane-wave PAW DFT in VASP 6.6.1, with the potentials In_d, Ga_d_GW, Zn, O and H, at 450 eV, in a periodic amorphous cell of about 72 metal atoms, made self-consistent at the one k-point (¼, ¼, ¼). Each run begins with a rough one in PBEsol, which in a charged cell gives a BRMIX warning, as it starts from neutral atoms. Every run is a single point at a structure that r²SCAN relaxed in our DFT code, in a cell that a learned potential had quenched. A defect's structure is a minimum from a search about one site. It needn't be the lowest there, nor its charge the stable one. The cell has one defect for about 100 O, and a uniform background cancels any charge. Its O are matched to the perfect film's by the least movement, which also names any vacant site, and a distance from the defect is from the nearest of that site and its H. r²SCAN and LAK are meta-GGAs, and HSE06 is a screened hybrid. A quadrupole coupling, as NMR sees it, is C_Q = eQV_zz/h, where V_zz is the largest principal value in size of the electric field gradient at the nucleus, with the atoms at rest and no spin. η is that tensor's asymmetry, from 0 to 1, and near 1 the sign of C_Q means little. Q is 2.85783 for ²H, −25.58 for ¹⁷O, 772 for ¹¹⁵In, 107 for ⁷¹Ga and 122 for ⁶⁷Zn, in mb (Pyykkö, Mol. Phys. 116, 1328, 2018), the last good to 8%. The cores are frozen, so their polarisation is left out. The atoms described are any H, any hydroxyl's O, the nearest metal to any H on metal and, where electrons are trapped, the nearby metal or pair of metals whose spheres gain most s electrons in r²SCAN. Beside an H, those must also match the metals that hold the electrons in our DFT code. If that leaves no O or no metal, the most changed one is added, which is that within 4 Å whose 1s level the defect moves most, up or down. In, Ga and Zn count as bonded to O within 2.65, 2.35 and 2.5 Å, and to H within 2.45, 2.2 and 2.25, and H to O within 1.3.", "film's_making": "The film is modelled by 8 cubic, periodic and stoichiometric cells of 168 atoms, with no surface and no hydrogen of their own. A learned potential cooled each from a melt, at 270 K/ps from 1,900 to 700 K, at no pressure. r²SCAN relaxed the cells to zero pressure, though a cube keeps a shear stress of about 1 GPa, and aged them: it put a vacancy (neutral, and +2) or a proton at each O, or a hydride beside each metal atom, relaxed, undid that and relaxed again, and kept any form that was over 0.04 eV lower with no O–O or metal–metal bond. A wider search can still find lower ones. A sputtered or ALD film isn't made so, and its structure may differ.", "known_errors": "Against PySCF's r²SCAN with all electrons in 11 small molecules, the gradients at In, Ga and Zn were on average 10 to 12% too small with the usual potentials, and 2 to 4% with semicore ones, which free the next s and p shells. With either they were about 4% too small at O, and 3% too large at H. In four cells of amorphous InGaZnO₄, semicore potentials raised In's by 10%, Ga's by 9% and Zn's by 4%. No value here is corrected for that. In five defects' cells with the usual potentials, a cutoff of 600 eV or four k-points moved an element's in r²SCAN by under 1% on average. No larger cell was tried, and no second code has repeated a film.", "lab_check": "Against seven measured couplings of Zn, Ga and O in crystalline oxides and hydroxides, r²SCAN's median miss was 20%, which misses our bar of 15%, LAK's 20% and HSE06's 18%. r²SCAN's were 20 to 26% too small at three Ga, 43% at the one Zn, and up to 17% too large at three O. With semicore potentials, which we tried afterwards, its median miss was 18%. We found none at In or H, or in a film.", "series": "Quadrupole couplings: added H atoms in amorphous InGaZnO₄ (cooled at 270 K/ps)", "cell": {"name": "cell 7, site 154", "atoms_with_no_defect": "In24 Ga24 Zn24 O96", "side_Å": 12.9, "film's_density_g/cm³": 5.75}, "charge": "+1", "hydrogen_is": "a hydroxyl", "atoms_within_4_Å_of_the_defect_or_described_below,_by_their_numbers_in_this_cell,_xyz_in_Å": "H 168: 0.00 0.00 0.00; O 154: -0.17 -0.92 -0.25; O 159: -0.45 1.72 1.12; Zn 50: -2.20 -1.05 -0.45; Ga 27: 0.06 0.61 2.52; In 14: 1.44 -1.35 -1.71; O 119: 0.80 0.49 -2.72; Zn 49: -0.90 1.25 -2.42; O 140: -2.42 0.94 -1.31; O 163: 1.81 0.25 2.34; O 160: 2.81 0.14 -1.01; In 20: -2.50 1.59 0.85; O 104: -1.27 -0.57 2.86; In 1: 3.19 0.91 0.86; O 92: -2.33 -2.58 0.97; O 85: -3.59 -0.17 0.85; In 8: -0.83 -2.60 2.51; O 93: 2.40 -2.91 -0.67; O 115: 0.09 -3.17 -2.25; O 78: -2.65 -1.91 -2.12; Zn 57: 2.46 -2.86 1.22; O 155: 2.24 2.87 1.61; Ga 47: 2.85 1.26 -2.51", "about_this_form": ["A wider search in r²SCAN has since found a lower form at this site and charge."], "nuclei": [{"nucleus": "²H of atom 168", "is": "a hydroxyl's H", "neighbours_(and_how_many_O_each_metal_has)": "nearest O at 0.972 and 2.10 Å; its O has Zn at 2.04 Å (5 O), In at 2.22 Å (6 O)", "C_Q_MHz": {"r²SCAN": 0.279, "LAK": 0.279, "HSE06": 0.281}, "η": {"r²SCAN": 0.04, "LAK": 0.04, "HSE06": 0.04}}, {"nucleus": "¹⁷O of atom 154", "is": "a hydroxyl's O", "neighbours_(and_how_many_O_each_metal_has)": "Zn at 2.04 Å (5 O), In at 2.22 Å (6 O); H at 0.972 Å", "from_the_defect_Å": 0.97, "in_the_perfect_film": "Ga at 1.86 Å (4 O), Zn at 2.06 Å (5 O), In at 2.22 Å (6 O)", "moved_from_there_Å": 0.18, "in_the_perfect_film_in_r²SCAN": {"C_Q_MHz": 3.94, "η": 0.39}, "C_Q_MHz": {"r²SCAN": -6.02, "LAK": -6.31, "HSE06": -6.08}, "η": {"r²SCAN": 0.9, "LAK": 0.78, "HSE06": 0.93}}, {"nucleus": "¹¹⁵In of atom 1", "is": "the most changed metal within 4 Å", "neighbours": "O at 2.06, 2.12, 2.15, 2.29, 2.31 and 2.45 Å; nearest metal Zn at 2.93 Å", "from_the_defect_Å": 3.43, "in_the_perfect_film": "O at 2.05, 2.07, 2.11, 2.31, 2.34 and 2.50 Å; nearest metal Zn at 3.05 Å", "moved_from_there_Å": 0.09, "in_the_perfect_film_in_r²SCAN": {"C_Q_MHz": 364, "η": 0.68}, "C_Q_MHz": {"r²SCAN": 307, "LAK": 304, "HSE06": 325}, "η": {"r²SCAN": 0.86, "LAK": 0.86, "HSE06": 0.86}}], "other_atoms_within_4_Å": {"columns": "the atom (and its neighbours), its distance from the defect in Å, C_Q in MHz in the perfect film in r²SCAN, the same here in r²SCAN, LAK and HSE06, and η here in r²SCAN", "rows": ["O 159 (In2Ga, was In2GaZn) 2.10 1.98 3.86 3.62 4.04 0.12", "Zn 50 (5 O) 2.48 -6.6 -7.7 -7.9 -8.0 0.30", "Ga 27 (4 O) 2.60 -16.9 -21.3 -21.5 -22.3 0.96", "In 14 (6 O) 2.61 -181 -151 -150 -160 0.53", "O 119 (InGaZn2) 2.87 2.13 2.53 2.32 2.64 0.75", "Zn 49 (4 O) 2.87 -28.0 31.8 32.3 32.5 0.75", "O 140 (In2Zn2) 2.91 -3.33 3.11 2.89 3.28 0.74", "O 163 (InGaZn) 2.97 3.75 -3.73 -3.52 -3.93 0.78", "O 160 (In2Ga) 2.99 5.27 5.49 5.05 5.76 0.68", "In 20 (5 O) 3.08 -211 253 251 267 0.49", "O 104 (InGaZn) 3.18 5.73 5.20 4.86 5.41 0.24", "O 92 (In3Zn) 3.61 1.20 1.45 1.51 1.43 0.52", "O 85 (In2Zn2) 3.69 3.22 3.25 2.96 3.45 0.71", "In 8 (5 O) 3.71 219 221 217 232 0.62", "O 93 (InZn3) 3.84 -2.11 -1.90 -1.73 -2.05 0.61", "O 115 (InGa2Zn) 3.89 2.28 2.22 2.04 2.29 0.90", "O 78 (InGaZn) 3.90 4.94 4.85 4.47 5.05 0.20", "Zn 57 (4 O) 3.96 -26.1 -26.7 -27.0 -27.6 0.90", "O 155 (In3Zn) 3.98 2.11 2.60 2.40 2.82 0.28", "Ga 47 (5 O) 4.00 -16.1 -15.7 -15.8 -16.3 0.96"]}, "run_times": ["r²SCAN ground state, with core levels and field gradients, in VASP, 2 runs (168 to 169 atoms): 507 to 680 s each on 16 vCPUs (AMD EPYC).", "LAK ground state, with core levels and field gradients, in VASP (169 atoms): 735 s on 16 vCPUs (Intel Xeon).", "HSE06 ground state, with core levels and field gradients, in VASP (169 atoms): 2,683 s on 16 vCPUs (AMD EPYC)."]}